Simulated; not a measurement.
{"material": "ScRh on 3C-SiC(110)", "family": "contacts to silicon carbide", "design": {"semiconductor": "3C-SiC", "face": "(110)", "contact": "ScRh"}, "name": "ScRh on 3C-SiC(110)", "semiconductor": "3C-SiC", "semiconductor_face": "(110)", "contact": "ScRh", "contact_structure": "relaxed from COD 2310892", "contact_space_group": "Pm-3m", "spin": "none, so any magnetic order is left out", "terminating_element": null, "segregated_element": null, "method": "Periodic cells of alternating semiconductor and contact, each with two interfaces and its own orientation of the contact, which takes the strain. The learned potential PET-MAD chose each cell's endings and arrangement. Our DFT code then relaxed all but the semiconductor's middle in r²SCAN (PAW, 480 eV). A barrier joins r²SCAN's Fermi level to the bulk's HSE06 band edges through the electrostatic potential in that middle, with spin–orbit coupling in the valence edge. It and the interface energy are means of the cell's two interfaces. The interface energy is against the bulk semiconductor and the strained contact, whose strain energy is the learned potential's, at the chemical potentials given, which are in the middle of any range that is left free, and against the pure element for any added atoms. That with no reservoir has each cell at the potentials that favour it least, of those that the two crystals allow. A relaxation has settled once its forces are under 0.12 eV/Å and the next step promises under 0.03 eV, or once they are under 0.35 eV/Å and two steps have gained under 0.03 eV.", "check_against_measurements": {"summary": "This method failed its comparison with measurements on such contacts. Against 8 published barriers of cleanly laid or reacted contacts on bare 6H-SiC, it was 0.39 eV off (root mean square), and 0.18 eV too high on average. Seven more, on oxygen-covered 3C-SiC, were 0.71 eV too low. Over all 15, the difference between two contacts was 0.51 eV off, which is worse than the 0.41 eV of predicting none, and had the right sign in only 12 of 23 pairs that differ by 0.2 eV or more. Most compounds, and interface energies, are unchecked. The calculated gaps are 0.11 to 0.14 eV under the measured ones in Hara's thesis (Kyoto University). So these values are this method's, and aren't known to be a real contact's.", "properties": {}}, "notes": ["with one cell, the barrier is that of the arrangement found, and another search could give a different one", "every interface is clean and at 0 K; the search lets the outer 3 to 4 Å of each crystal mix, which for a reactive metal can take up most or all of the contact, as that may be only 11 Å thick", "the search is short and can miss the lowest arrangement, and the barriers have no image lowering or band bending", "the k-mesh is shifted to leave out the zone's centre, so states at a band's very edge aren't sampled; a negative barrier means that the Fermi level lies in the band, and its size is rough", "VASP supplied the band edges' small steps from the k-mesh to the true extrema, and the spin–orbit shift"], "caution": "Some of these results are doubtful; see the notes after them.", "electron_barrier_eV": -0.02, "hole_barrier_eV": 2.24, "hse06_band_gap_eV": 2.22, "interface_energy_J_per_m2": 1.38, "interface_energy_with_no_reservoir_J_per_m2": 1.38, "values_are": "means over the cells", "cells_without_a_result": 0, "barrier_standard_error_eV": 0.27, "barrier_standard_error_is": "from the 0.27 eV by which such a contact's cells usually scatter", "chemical_potentials_against_the_elements_eV": {"Si": -0.36, "C": -0.36, "Sc": -1.09, "Rh": -1.09}, "cells": [{"contact_face": "(110)", "contact_strains_percent": [-4.1, -4.1], "area_angstrom2": 26.8, "formula": "C24Rh12Sc12Si24", "electron_barrier_eV": -0.02, "hole_barrier_eV": 2.24, "interface_energy_J_per_m2": 1.38, "k_mesh": [6, 6, 1], "largest_force_eV_per_angstrom": 0.095, "relaxation_settled": true, "thickest_mixed_layer_angstrom": 0.0, "contact_atoms": 24, "contact_atoms_over_3.6_angstrom_from_the_semiconductors": 16, "structure_from_the_learned_potential": {"lattice_angstrom": [[3.079, 4.354, 0.0], [-3.079, 4.354, 0.0], [1.534, 0.006, 32.355]], "species": ["Sc", "Sc", "Rh", "Rh", "Rh", "Rh", "Sc", "Sc", "C", "C", "Si", "Si", "C", "C", "Si", "Si", "Si", "C", "Si", "C", "Si", "C", "Si", "C", "Si", "C", "Si", "C", "Si", "C", "Si", "C", "Si", "C", "Si", "C", "Si", "C", "Si", "C", "Si", "C", "Si", "C", "Si", "C", "Si", "C", "Si", "Si", "C", "C", "Si", "Si", "C", "C", "Sc", "Sc", "Rh", "Rh", "Rh", "Rh", "Sc", "Sc", "Rh", "Rh", "Sc", "Sc", "Rh", "Rh", "Sc", "Sc"], "cartesian_positions_angstrom": [[1.541, 6.518, -12.701], [-1.538, 6.518, -12.701], [0.0, -0.006, -12.589], [0.0, 4.348, -12.589], [-0.002, 6.427, -10.395], [-0.002, 2.073, -10.395], [-1.54, 4.295, -10.202], [1.538, 4.295, -10.202], [0.001, 3.288, -8.477], [0.001, 7.642, -8.477], [-1.537, 2.197, -8.393], [1.542, 2.197, -8.393], [1.54, 5.419, -6.922], [-1.539, 5.419, -6.922], [0.0, 4.349, -6.941], [0.0, -0.005, -6.941], [-1.539, 6.532, -5.374], [0.0, 7.618, -5.402], [-1.539, 2.178, -5.374], [-0.0, 3.264, -5.402], [-3.079, 4.354, -3.848], [-1.539, 5.442, -3.848], [0.0, 4.354, -3.848], [1.539, 5.442, -3.848], [-1.539, 6.531, -2.309], [0.0, 7.619, -2.309], [-1.539, 2.177, -2.309], [0.0, 3.265, -2.309], [-3.079, 4.354, -0.77], [-1.539, 5.442, -0.77], [0.0, 4.354, -0.77], [1.539, 5.442, -0.77], [-1.539, 6.531, 0.77], [0.0, 7.619, 0.77], [-1.539, 2.177, 0.77], [0.0, 3.265, 0.77], [-3.079, 4.354, 2.309], [-1.539, 5.442, 2.309], [0.0, 4.354, 2.309], [1.539, 5.442, 2.309], [-1.539, 6.531, 3.848], [0.0, 7.619, 3.848], [-1.539, 2.177, 3.848], [0.0, 3.265, 3.848], [-3.08, 4.355, 5.374], [-1.54, 5.439, 5.401], [-0.001, 4.354, 5.374], [1.538, 5.44, 5.402], [1.538, 2.169, 6.942], [-1.54, 2.169, 6.942], [-0.001, 3.24, 6.921], [-0.002, 7.594, 6.921], [0.0, 4.369, 8.394], [0.0, 0.015, 8.394], [-1.539, 5.46, 8.476], [1.54, 5.46, 8.476], [-0.005, 6.467, 10.208], [-0.005, 2.113, 10.208], [1.534, 4.246, 10.395], [-1.545, 4.246, 10.395], [-1.544, 2.172, 12.591], [1.534, 2.172, 12.591], [-0.002, 4.342, 12.703], [-0.002, 8.696, 12.703], [1.534, 4.37, 15.02], [-1.544, 4.37, 15.02], [-0.004, 2.188, 14.994], [-0.004, 6.542, 14.994], [-1.544, 6.548, 17.334], [1.534, 6.548, 17.334], [-0.004, 8.72, 17.365], [-0.004, 4.366, 17.365]]}, "structure_relaxed_in_r2scan": {"lattice_angstrom": [[3.079, 4.354, 0.0], [-3.079, 4.354, 0.0], [1.534, -0.008, 32.397]], "species": ["Sc", "Sc", "Rh", "Rh", "Rh", "Rh", "Sc", "Sc", "C", "C", "Si", "Si", "C", "C", "Si", "Si", "Si", "C", "Si", "C", "Si", "C", "Si", "C", "Si", "C", "Si", "C", "Si", "C", "Si", "C", "Si", "C", "Si", "C", "Si", "C", "Si", "C", "Si", "C", "Si", "C", "Si", "C", "Si", "C", "Si", "Si", "C", "C", "Si", "Si", "C", "C", "Sc", "Sc", "Rh", "Rh", "Rh", "Rh", "Sc", "Sc", "Rh", "Rh", "Sc", "Sc", "Rh", "Rh", "Sc", "Sc"], "cartesian_positions_angstrom": [[1.54, 6.532, -12.701], [-1.539, 6.532, -12.701], [0.0, 0.002, -12.601], [0.0, 4.356, -12.601], [-0.0, 6.422, -10.372], [-0.0, 2.069, -10.372], [-1.539, 4.304, -10.204], [1.539, 4.304, -10.204], [0.001, 3.294, -8.468], [0.001, 7.648, -8.468], [-1.538, 2.196, -8.398], [1.54, 2.196, -8.398], [1.54, 5.422, -6.91], [-1.539, 5.422, -6.91], [0.001, 4.352, -6.952], [0.001, -0.002, -6.952], [-1.539, 6.535, -5.383], [0.001, 7.621, -5.393], [-1.538, 2.182, -5.383], [0.0, 3.268, -5.393], [-3.079, 4.354, -3.848], [-1.539, 5.442, -3.848], [0.0, 4.354, -3.848], [1.539, 5.442, -3.848], [-1.539, 6.531, -2.309], [0.0, 7.619, -2.309], [-1.539, 2.177, -2.309], [0.0, 3.265, -2.309], [-3.079, 4.354, -0.77], [-1.539, 5.442, -0.77], [0.0, 4.354, -0.77], [1.539, 5.442, -0.77], [-1.539, 6.531, 0.77], [0.0, 7.619, 0.77], [-1.539, 2.177, 0.77], [0.0, 3.265, 0.77], [-3.079, 4.354, 2.309], [-1.539, 5.442, 2.309], [0.0, 4.354, 2.309], [1.539, 5.442, 2.309], [-1.539, 6.531, 3.848], [0.0, 7.619, 3.848], [-1.539, 2.177, 3.848], [0.0, 3.265, 3.848], [-3.079, 4.358, 5.382], [-1.539, 5.444, 5.392], [0.0, 4.358, 5.382], [1.539, 5.444, 5.392], [1.538, 2.174, 6.95], [-1.54, 2.175, 6.95], [-0.001, 3.243, 6.909], [-0.001, 7.597, 6.909], [-0.001, 4.371, 8.396], [-0.001, 0.018, 8.396], [-1.54, 5.47, 8.465], [1.538, 5.47, 8.465], [-0.004, 6.48, 10.2], [-0.004, 2.126, 10.2], [1.536, 4.244, 10.369], [-1.543, 4.244, 10.369], [-1.543, 2.176, 12.595], [1.536, 2.176, 12.595], [-0.003, 4.352, 12.695], [-0.003, 8.705, 12.695], [1.535, 4.379, 15.024], [-1.543, 4.379, 15.024], [-0.004, 2.196, 15.004], [-0.004, 6.55, 15.004], [-1.544, 6.554, 17.365], [1.535, 6.554, 17.365], [-0.004, 8.725, 17.385], [-0.004, 4.371, 17.385]]}}], "notes_on_the_results": {"notes": ["at electron barriers under 0.02 eV the Fermi level is inside r²SCAN's own conduction band, whose electrons may hold the barrier up"]}, "run_times": ["structure search with the learned potential PET-MAD, 2 runs (72 to 113 atoms): 432 to 526 s each on 16 vCPUs (AMD EPYC, Intel Xeon).", "r²SCAN relaxation in our DFT code (72 atoms): 70 s on 16 vCPUs (AMD EPYC).", "r²SCAN single point in our DFT code (72 atoms): 111 s on 16 vCPUs (AMD EPYC)."]}